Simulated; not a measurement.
{"formula": "AgBiF4", "space_group": "I4_1/amd", "property": "electric field gradients and quadrupole couplings", "method": {"name": "r²SCAN", "program": "dft", "known_error": "In our tests on 74 crystals, 83 quadrupole couplings of various elements lay typically 10% from the measured ones, and within 25% four times in five, though small ones can be far off."}, "notes": ["The gradients are for atoms at rest. Vzz is the tensor's principal value of largest size. A coupling is the size of eQVzz/h, for the isotope's tabulated quadrupole moment Q (Stone, IAEA, INDC(NDS)-0833, 2021, and for Bi arXiv:2503.19488). The gradients are calculated with harder PAW data than usual, which can change the gradients at elements other than Bi by about a tenth.", "Spin–orbit coupling is left out, which can move the gradients at and beside Bi. In our tests it moved some heavy elements' by next to nothing, and Bi's in Bi₂Se₃ by over half.", "The remaining notes are on the crystal's structure and ground state.", "r²SCAN puts Cu's and Ag's filled d levels too high, so such a compound's gap is typically 1 to 2 eV too narrow, and can close.", "With spin–orbit coupling a gap in r²SCAN is usually too narrow, so it needn't be nearer the real one than the gap without."], "values": {"sites": {"Ag": {"Vzz_1e21_V_per_m2": 1.54, "asymmetry": 0.0}, "Bi": {"Vzz_1e21_V_per_m2": -4.04, "asymmetry": 0.0, "Vzz_axis": "along c", "isotope": "209Bi", "quadrupole_coupling_size_MHz": 41.2, "highest_NQR_line_MHz": 6.87}, "F": {"Vzz_1e21_V_per_m2": 3.63, "asymmetry": 0.58}}}, "structure": {"origin_choice": 2, "cell": {"a": 5.708, "c": 11.148}, "sites": [["Ag", "4a", 0, 0.75, 0.125], ["Bi", "4b", 0, 0.25, 0.375], ["F", "16f", 0.2728, 0, 0]], "relaxed_in": "r²SCAN", "starting_structure": "a calculated one from the Open Quantum Materials Database"}, "ground_state": {"method": "r²SCAN", "program": "dft", "energy_above_hull_meV_per_atom": 17, "magnetic_order": "none"}, "notes_on_the_results": {"notes": ["By Löwdin's projections, Bi's p orbital along the axis of Vzz holds 0.43 electrons, and the two across it 0.41 each on average. These counts move charge from anions to cations, so they compare only between sites with like neighbours, and to about 0.03 electron. In our tests an imbalance of under 0.2 electron followed the gradient poorly."]}, "run_times": {"this_property": ["r²SCAN single point with electric field gradients (12 atoms, 200 k-points, 800 eV cutoff): 10 s on 4 vCPUs (AMD EPYC).", "r²SCAN single point (12 atoms, 200 k-points): 10 s on 4 vCPUs (AMD EPYC).", "Together these used 80 vCPU-seconds."]}}